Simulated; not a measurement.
{"formula": "Li3Y3HfS8", "space_group": "R-3m", "property": "lattice thermal conductivity", "of": {"temperature_K": 600}, "method": {"name": "the phonons' Boltzmann equation with three-phonon, four-phonon and isotope scattering, and wave-like tunnelling between branches, on forces from r²SCAN", "program": "The DFT code, phono3py 4.13 and FourPhonon 1.3, with our own scripts for the force constants", "known_error": "In our tests near 300 K, some in PBEsol, crystals that were too anharmonic for this method or had imaginary modes came out at 0.3 to 4 times the measured value."}, "notes": ["The crystal is taken as perfectly ordered, and any mixing of its elements on one kind of site, as in a solid solution, would usually lower the conductivity, and greatly if their masses differ widely.", "An element's sites are numbered in the order in which the structure lists them.", "Wavevectors q are in the reciprocal axes of the conventional cell.", "The values leave out spin–orbit coupling.", "The remaining notes are on the crystal's structure and ground state.", "The gap in r²SCAN is typically 20 to 30% too narrow, by our tests."], "caution": "Some of these results are doubtful; see the notes after them.", "structure": {"cell": {"a": 7.749, "c": 18.444}, "sites": [["Li", "9d", 0.5, 0, 0.5], ["Y", "9e", 0.5, 0, 0], ["Hf", "3a", 0, 0, 0], ["S", "6c", 0, 0, 0.25], ["S", "18h", 0.1566, 0.8434, 0.0798]], "relaxed_in": "r²SCAN", "starting_structure": "a calculated one from the Alexandria database"}, "values": {"conductivity_W_per_m_K": null}, "ground_state": {"method": "r²SCAN", "program": "dft", "energy_above_hull_meV_per_atom": 0, "magnetic_order": "none"}, "notes_on_the_results": {"notes": ["The conductivity isn't settled, since at 600 K the calculated widths of its phonons are on average 26.0% of their frequencies, counting none as over 100%, and we trust this perturbation theory only up to 8%. Without four-phonon scattering, whose calculated rates are unsure once they are so high, the mean width would be 7.0%. The fitted force constants give no imaginary phonon.", "The solution itself came to 0.85 W/(m K), as a mean over directions. That and the figures below may be far off, and count as no values. In our tests, crystals that were too anharmonic mostly came out at 0.4 to 0.9 times their measured conductivities, but CuI at 4 times. The force constants were fitted to the forces in 84 randomly displaced supercells, with Born charges found by perturbation theory with r²SCAN.", "By direction, the solution came to 1.01 W/(m K) in the plane of a and b, and 0.53 along c.", "The heat capacity is 1.90 MJ/(m³ K). In displacements as large as classical thermal motion's, the cubic forces are 26% of the harmonic ones. The strongest bonds set that figure, which says little of a loosely held atom. Over all the modes, most of which carry little heat, the phonons' widths are on average 26.0% of their frequencies, and would be 7.0% without four-phonon scattering. Four-phonon collisions make 26% of the scattering of those that carry the heat.", "Half of the heat is carried by phonons below 46 cm⁻¹, and nine tenths below 140, in a spectrum that reaches 352. Half is carried by free paths of over 6.0 nm, in modes that hold 0.69% of the heat capacity. Half is carried by phonons that are faster than 2.6 km/s, and half by those that live longer than 2.2 ps. These medians follow whichever modes still carry the heat, so more scattering can raise them.", "By frequency, in steps of 50 cm⁻¹ from zero, the shares of the heat are 54, 28, 9, 1, 2 and 5%, with 2% above 300. By branch, counted from the lowest at each wavevector, the first 6 carry 14, 32, 28, 3, 1 and 3%, and the other 39 together 20%.", "These are the 8 modes with the largest shares of the heat on this mesh of 441 wavevectors, each with its number of equivalent wavevectors, its frequency, speed and lifetime, and their joint share: branch 3 at q = (1/7, 0, 0), ×6, 40 cm⁻¹, 5.4 km/s, 5.6 ps, 10.4%; branch 2 at q = (1/7, 0, 0), ×6, 24 cm⁻¹, 3.3 km/s, 7.8 ps, 5.5%; branch 2 at q = (0, 1/7, 1/3), ×6, 28 cm⁻¹, 3.0 km/s, 11 ps, 5.4%; branch 3 at q = (1/7, 0, 1/3), ×6, 44 cm⁻¹, 4.9 km/s, 2.7 ps, 3.4%; branch 1 at q = (0, 1/7, 1/3), ×6, 26 cm⁻¹, 2.7 km/s, 8.0 ps, 3.1%; branch 2 at q = (1/7, 1/7, 0), ×6, 41 cm⁻¹, 3.1 km/s, 6.1 ps, 2.7%; branch 3 at q = (0, 0, 1/3), ×2, 24 cm⁻¹, 3.9 km/s, 8.6 ps, 2.5%; branch 3 at q = (1/7, 1/7, 1/3), ×12, 66 cm⁻¹, 3.9 km/s, 1.7 ps, 2.2%. The modes nearest Γ also stand for the longer waves that the mesh misses, so their shares, and those of the lowest frequencies, depend on the mesh. The four-phonon rates are sampled at random, so the lifetime and share of a mode that is scattered mostly that way can be far off.", "It would be 28% higher without four-phonon scattering, the same with one isotope of each element, and the same by relaxation times, which treat every collision as resisting the flow. Tunnelling between modes gives 39% of it, or 0.33 W/(m K), which is left out of the shares of the heat above. Our own correction for the longest sound waves, which phono3py's mesh samples poorly, gives 9% of the conductivity. In grains of 100 nm, whose walls scatter every phonon, it is 0.79 W/(m K), or 93% as much. That includes 0.33 W/(m K) of tunnelling, which was calculated again with the walls' scattering added to the modes' widths. Of the heat in those grains, tunnelling aside, half is carried below 51 cm⁻¹ and nine tenths below 175, and the lowest three branches carry 70%. With tunnelling, the conductivity within such a grain is 0.93 W/(m K) along a, 0.93 along b and 0.50 along c. Tunnelling isn't calculated again for the mean values without four-phonon scattering and with one isotope of each element, but is held at 0.33 W/(m K).", "By the fitted force constants, the lowest optical mode at Γ is 68 cm⁻¹, moving the atoms mostly along c, with 60% of its kinetic energy on Hf, 28% on Y and 10% on S; and the lowest mode of the waves that double the cell, at q = (0, 0, 3/2), is 37 cm⁻¹, moving the atoms mostly perpendicular to c, with 37% of its kinetic energy on Y, 33% on Hf and 29% on S (23% on S2). Under 40 cm⁻¹ the fit can be off by tens of cm⁻¹, and can hide a weak instability. A mode can be low because its atoms are heavy, so these shares needn't show which atom is held most loosely.", "At 600 K its phonons are strongly damped. Heat then also shifts their frequencies, which is left out, and can change the value by a third or more.", "A separate calculation of its harmonic spectrum, by frozen waves, found no imaginary mode at its own wavevectors."]}, "run_times": {"this_property": ["Drawing of randomly displaced supercells: 1 s on 4 vCPUs (AMD EPYC).", "r²SCAN single point, 88 runs: from 5 s (45 atoms, 9 k-points) to 70 s (75 atoms, 18 k-points) on 16 vCPUs, summing to 29 min.", "r²SCAN DFPT permittivity and Born charges with their ground state (15 atoms, 4×4×4 k-mesh, further k-points of its own for the field's response): 24 s on 16 vCPUs (Intel Xeon).", "phono3py and FourPhonon, phonon Boltzmann transport with three-phonon scattering and randomly sampled four-phonon processes, after a fit of force constants to given forces (15 atoms, 441 three-phonon q-points): 2.8 min on 16 vCPUs (AMD EPYC).", "Together these used 8.5 vCPU-hours."]}}